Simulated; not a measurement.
{"formula": "TlLuTe2", "space_group": "R-3m", "property": "Seebeck coefficient against doping and temperature", "of": {"carriers": "holes"}, "method": {"name": "Boltzmann equation at a constant relaxation time, on HSE06's bands with spin–orbit coupling, as our own script fitted them to its levels and r²SCAN's", "program": "The DFT code and BoltzTraP2 26.3.1", "known_error": "In our tests on 16 doped crystals with gaps under 1 eV in r²SCAN, it missed 66 measured coefficients by 20 μV/K in the median, and nine in ten by under 70. Our checks add no k-points between the lines that a note describes, so a value can occasionally be off by several times what they show, above all where many bands cross near an edge, as in a supercell."}, "notes": ["Each mass is that of one parabolic band with as many holes and the same conductivity or Seebeck coefficient. Those are of the holes alone, and count the undoped crystal's own among them.", "The values without an axis are for grains of all orientations side by side.", "While one sign of carrier conducts, the coefficient depends on how the relaxation time changes with energy, and not on its length. The second set of values has scattering in proportion to the density of states, which in doped crystals missed measurements by more, nearly always falling short, and sometimes had the wrong sign.", "The highest power factor is sought among the dopings of 10¹⁷ to 10²¹ per cm³ that give the coefficient the carriers' own sign, and leave the Fermi level within 0.5 eV of the gap.", "Doping only moves the Fermi level in the static crystal's bands, which is crude at 10²¹ per cm³. Phonon drag and polarons are left out, and whether the crystal can be so doped or so heated isn't calculated.", "The remaining notes are on the crystal's structure and ground state.", "Without spin–orbit coupling, a narrow gap in r²SCAN+rVV10 of a compound of Sb, Te, Hg or Tl can be too wide as well as too narrow.", "With spin–orbit coupling a gap in r²SCAN+rVV10 is usually too narrow, so it needn't be nearer the real one than the gap without."], "caution": "Some of these results are doubtful; see the notes after them.", "values": {"net_doping_per_cm3": [1e+18, 1e+19, 1e+20, 1e+21], "seebeck_coefficient_microvolt_per_K": {"300 K": [276, 109, 31, null], "600 K": [368, 184, 62, null], "900 K": [346, 235, 91, null]}, "seebeck_coefficient_with_scattering_by_density_of_states_microvolt_per_K": {"300 K": [227, 71, 10, null], "600 K": [312, 131, 22, null], "900 K": [350, 175, 38, null]}, "seebeck_coefficient_by_axis_microvolt_per_K": {"a": {"300 K": [275, 110, 32, null], "600 K": [369, 184, 65, null], "900 K": [311, 237, 96, null]}, "c": {"300 K": [276, 109, 30, null], "600 K": [368, 182, 59, null], "900 K": [392, 233, 86, null]}}, "conductivity_over_relaxation_time_1e18_per_ohm_m_s": {"300 K": [0.15, 1.4, 11, null], "600 K": [0.14, 1.3, 10, null], "900 K": [0.16, 1.2, 10, null]}, "conductivity_over_relaxation_time_by_axis_1e18_per_ohm_m_s": {"a": {"300 K": [0.12, 1.2, 8.9, null], "600 K": [0.11, 1.1, 8.8, null], "900 K": [0.13, 1.0, 8.6, null]}, "c": {"300 K": [0.21, 2.0, 14, null], "600 K": [0.19, 1.8, 14, null], "900 K": [0.21, 1.7, 13, null]}}, "undoped_seebeck_coefficient_microvolt_per_K": {"600 K": 208, "900 K": 130}, "undoped_seebeck_coefficient_with_scattering_by_density_of_states_microvolt_per_K": {"600 K": 639, "900 K": 421}, "undoped_seebeck_coefficient_by_axis_microvolt_per_K": {"a": {"600 K": 20, "900 K": -3}, "c": {"600 K": 544, "900 K": 368}}, "undoped_conductivity_over_relaxation_time_1e18_per_ohm_m_s": {"600 K": 0.0035, "900 K": 0.078}, "undoped_conductivity_over_relaxation_time_by_axis_1e18_per_ohm_m_s": {"a": {"600 K": 0.0034, "900 K": 0.075}, "c": {"600 K": 0.0037, "900 K": 0.085}}, "undoped_carriers_of_each_sign_per_cm3": {"600 K": 1.8e+16, "900 K": 4.4e+17}, "fermi_level_below_the_valence_band_top_eV": {"300 K": [-0.01, 0.08, 0.35, null], "600 K": [-0.09, 0.05, 0.34, null], "900 K": [-0.18, 0.01, 0.32, null]}, "conductivity_mass_in_electron_masses": {"300 K": [0.19, 0.2, 0.26, null], "600 K": [0.2, 0.21, 0.27, null], "900 K": [0.22, 0.23, 0.28, null]}, "seebeck_mass_in_electron_masses": {"300 K": [0.18, 0.19, 0.22, null], "600 K": [0.19, 0.19, 0.23, null], "900 K": [0.2, 0.2, 0.23, null]}, "highest_power_factor_over_relaxation_time_1e10_W_per_m_K2_s": {"300 K": 1.7, "600 K": 4.8, "900 K": 8.8}, "doping_at_that_power_factor_per_cm3": {"300 K": 7e+18, "600 K": 2e+19, "900 K": 5e+19}, "seebeck_coefficient_at_that_power_factor_microvolt_per_K": {"300 K": 130, "600 K": 132, "900 K": 128}, "gap_of_these_bands_eV": 0.79}, "structure": {"cell": {"a": 4.336, "c": 24.289}, "sites": [["Tl", "3a", 0, 0, 0], ["Lu", "3b", 0, 0, 0.5], ["Te", "6c", 0, 0, 0.2369]], "relaxed_in": "r²SCAN+rVV10", "starting_structure": "a calculated one from the Materials Project"}, "ground_state": {"method": "r²SCAN+rVV10", "program": "dft", "energy_above_hull_meV_per_atom": 0, "magnetic_order": "none"}, "notes_on_the_results": {"notes": ["The bands are r²SCAN's, corrected by a fit to HSE06's own levels at 46 k-points. Near the edges the fit misses a point that is left out of it by about 3 meV, on average.", "The bands have a gap of 0.79 eV, against a gap of 0.63 eV in r²SCAN with spin–orbit coupling.", "Within 0.3 eV of their top, the valence bands have maxima at the zone-boundary point k = (0, 0, 1.5) (one valley). Here k is in the reciprocal axes of the conventional cell. Valleys with a barrier of under 15 meV between them count as one. Where two bands cross, the interpolation can make the crossing look like a valley.", "The sums count the calculated bands' states within 1.2 eV of the band edges, with BoltzTraP2's limit on the Fermi function's argument (fd._FD_XMAX) set to 60. For the second set, our script finds the mean squared velocity at each energy in bins of 0.005 meV, on up to eight randomly shifted k-meshes.", "BoltzTraP2 interpolated the bands from 1,321 k-points that symmetry leaves distinct, and misses further points near the edges by about 1 meV. The crystal's lattice planes lie up to 8.1 Å apart, so each k-point near a band edge was put on a line of 16 across the zone, at right angles to those planes. As a check, the sums were repeated with lines of half as many, and with a Fourier series that is smoother from one line to the next, each time with other random shifts. That changes the given tables of Seebeck coefficients and conductivities by 4% or less, with a coefficient's size taken as at least 86 μV/K and at most 500.", "The undoped crystal's own electrons and holes change the coefficient by 10 μV/K or more up to 10¹⁸ per cm³ at 900 K, and the second set's often at heavier doping and lower temperature too. Those values hang on the gap, and on giving electrons and holes the same relaxation time.", "The undoped values hang on the gap, and the coefficient above all on the assumption that electrons and holes have the same relaxation time. At 600 K they hold only for a perfect crystal, since a real one's defects can outnumber so few carriers. At 300 K so few carriers cross the gap that they aren't given.", "A null Seebeck coefficient at one doping is where the Fermi level would lie over 0.5 eV beyond the gap, which wasn't calculated."]}, "run_times": {"this_property": ["r²SCAN single point, 2 runs (4 atoms): 6 s (81 k-points) and 7 s (338 k-points) on 4 vCPUs.", "r²SCAN single point with band energies, 2 runs (4 atoms, 196 k-points): 7 s (bands at 14 k-points) and 10 s (bands at 99 k-points) on 4 vCPUs.", "r²SCAN+SOC single point with band energies, 3 runs (4 atoms, 196 k-points): from 9 s (bands at 42 k-points) to 17 s (bands at 165 k-points) on 16 vCPUs (AMD EPYC), summing to 41 s.", "r²SCAN+SOC single point with band energies, 3 runs (4 atoms, 196 k-points): from 14 s (bands at 8 k-points) to 17 s (bands at 9 k-points) on 4 vCPUs (AMD EPYC), summing to 47 s.", "Gaussian-process model of a hybrid's correction to the bands, 3 runs: 1 to 2 s each on 4 vCPUs (AMD EPYC), summing to 4 s.", "HSE06+SOC single point with band energies, 2 runs (4 atoms, 49 k-points, light settings): 54 s (bands at 17 k-points) and 74 s (bands at 21 k-points) on 16 vCPUs (AMD EPYC).", "r²SCAN+SOC single point with band energies, 6 runs (4 atoms, 196 k-points): from 31 s to 32 s (both of those: bands at 173 k-points) on 16 vCPUs (Intel Xeon), summing to 3.1 min.", "BoltzTraP2, band interpolation and Boltzmann transport, 3 runs (4 atoms, 4 bands): from 13 s (669 irreducible k-points) to 16 s (1,321 irreducible k-points) on 4 vCPUs (AMD EPYC), summing to 43 s.", "BoltzTraP2, band interpolation and search for valleys (4 atoms, 4 bands, 290 irreducible k-points): 5 s on 4 vCPUs (AMD EPYC).", "Together these used 1.7 vCPU-hours."]}}